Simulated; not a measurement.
{"step": "HCOOH* + Cl* → HCOO* + HCl*", "covered_by": "Cl*, 6 in the cell, or 5.3 a nm²", "face": "Mo(110)", "about": "Part of a network of reactions for the thermal atomic layer deposition of Mo on itself. The slab was cut from the crystal at rev-vdW-DF2's lattice (a = 3.149 Å), and is 6.7 Å thick, with its lowest 50% of atoms held. In rev-vdW-DF2's tests of this slab with Cl, CO and an adatom, a finer k-mesh than the energies' moved an energy of adsorption by up to 0.03 eV (1.5%), a wider cell (where the site was the same) by 0.02 eV (0.8%), and more held layers by 0.02 eV (0.9%), where the percentages are of those energies' mean size. ", "method": "Plane-wave PAW DFT in our DFT code. rev-vdW-DF2 made the structures and vibrations, from starts that learned potentials proposed, and r²SCAN+rVV10, optB88-vdW and RPBE are single points on those structures. optB88-vdW is close kin to rev-vdW-DF2, so their agreement shows little. RPBE has no dispersion, so it binds large fragments too weakly, to the slab and to each other. A star marks what is adsorbed. Energies are electronic, with no zero-point energy unless they say so. PET-MAD ran with D3 dispersion. The slab is Mo64, with its lowest 32 atoms held, in a cell of 1.12 nm² by 25 Å, with a dipole correction. Its k-mesh is 2×2 shifted for structures and 3×3 for energies, which are extrapolated from a Gaussian smearing of 0.2 eV. Each energy had a search for lower electronic states. rev-vdW-DF2's also tested for a magnet, and the other methods have spin only where it found one. In a bond or a structure the slab's atoms are marked (s) and the layer's (l), and z is from the slab's highest atom under the layer alone. Atoms count as bonded within 1.22 times the sum of their covalent radii plus 0.1 Å, and hollows of different stacking aren't told apart. Wavenumbers are with the slab held still, so by the reduced mass the stretch of a bond to one of its atoms is too low, by up to about half where that atom is much the lighter. The layer is held still too, so the stretch of a heavy atom's bond to one of its light atoms can be several times too low. The layer's copies are spectators, and whatever the equation names is added to them. Every structure has that same count, which stay whole on the slab but are arranged anew, and its energy is taken against the layer alone, as its own search arranged it, which needn't be the lowest way. What is added can squeeze the spectators into the rest of a small cell, which can cost more than on a wide face at this coverage. Only a metal atom that is added, bare or in a complex, may bond to spectators, and not if one of its ligands is their like. Any other bond to one counts as another species, and so as another step. Whether such a layer would form, or last at a process's temperature, isn't tested here. Each reactant and product is at its lowest found, in a cell of its own with the whole layer.", "the_layer_alone_in_rev-vdW-DF2": {"copies_by_their_bonds": {"Cl to 3 Mo": 6}}, "search": "The learned potential PET-MAD began 18 scans and 40 guesses with the bonds half made, tried tops in 80 further arrangements of the spectators, and refined the lowest. DFT tried 2 of its lowest paths, and a lower one may exist. Moves between sites, of the spectators too, are taken to be faster than the step.", "known_errors": ["Against 15 barriers of small molecules on Ru, Rh, Ir and NiAl, derived from measurements (three are those of functionals that match molecular beams, one of them RPBE), the mean absolute error was 0.41 eV (46% of the mean size) in rev-vdW-DF2, 0.50 (55%) in r²SCAN+rVV10, 0.35 (39%) in optB88-vdW and 0.16 (18%) in RPBE. On average rev-vdW-DF2 put the 7 from the gas 0.56 eV (77%) too low, the 5 splittings on the surface 0.29 eV (31%) too low and the 3 recombinations 0.28 eV (22%) too high. In rev-vdW-DF2, 29 differences between them of over 0.2 eV (0.87 on average) were 58% off, and 86% had the right sign. So rev-vdW-DF2 missed our pass mark (0.2 eV and 25%, with differences under 50% off and 85% right in sign). RPBE met it. Trends between faces are barely tested. No measured case had a halogen, a precursor or a large ligand, or was on Mo or a silicide.", "That check is of clean faces. Among spectators only two values were checked, water's binding among O on Ru and CO's barrier to burning among O on Rh (with 0.44 of a layer, against the measured 0.5), and the mean absolute error was 0.18 eV (20% of the mean size) in rev-vdW-DF2, 0.33 (37%) in r²SCAN+rVV10, 0.18 (21%) in optB88-vdW and 0.27 (30%) in RPBE. These are too few for a pass.", "A lower arrangement may exist. A fragment that is no step's reactant has seldom had such a start.", "Of 161 random states and tops on covered faces, a search twice as long from another seed found one lower by over 0.1 eV for 29 (18%), by 1.12 eV at most, and only a higher one for 25. It found one for 1 of the 2 that had none.", "In 14 random cases with no spin in the narrower cells, VASP's r²SCAN+rVV10 gave the saddles' heights over their two ends within 0.008 eV of this program's on average (1.0% of their mean size), and 0.04 eV at worst."], "outcome": "On the lowest proposed path DFT couldn't converge this step's saddle, so the barrier is only an estimate, which may be too high or too low. The top is no stationary point: DFT relaxed it with its reacting coordinates held where PET-MAD's path was highest, and with springs on any other bond within the adsorbate that was about to part. ", "top_above_the_reactants_eV": {"clean": {"rev-vdW-DF2": 1.4, "r²SCAN+rVV10": 1.5, "optB88-vdW": 1.41, "RPBE": 1.37}}, "top_above_the_products_eV": {"clean": {"rev-vdW-DF2": 0.05, "r²SCAN+rVV10": 0.06, "optB88-vdW": 0.05, "RPBE": 0.17}}, "reaction_energy_eV": {"covered": {"rev-vdW-DF2": 0.63, "r²SCAN+rVV10": 0.68, "optB88-vdW": 0.57, "RPBE": 0.34, "range": "0.34 eV, 61% of their mean size (0.11 eV without RPBE)", "signs": "agree"}, "clean": {"rev-vdW-DF2": 1.35, "r²SCAN+rVV10": 1.44, "optB88-vdW": 1.35, "RPBE": 1.2}}, "in_rev-vdW-DF2": {"apart": {"HCOOH*": "O to 2 Mo; C to 3 Mo; O to 1 Mo", "Cl*": "Cl to 3 Mo", "HCl*": "Cl to 1 Mo", "HCOO*": "O to 1 Mo (×2)"}, "at_the_top": {"bonds_to_the_slab_Å": {"O1–Mo(s)": [2.01], "C2–Mo(s)": [2.44, 2.54, 2.67], "O4–Mo(s)": [2.11, 2.27], "Cl6–Mo(s)": [2.76]}, "own_bonds_Å": {"O1–C2": 1.34, "C2–H3": 1.1, "C2–O4": 1.44, "H5–Cl6": 1.37}, "bader_charge_e": -1.31, "bader_charges_e": {"O1": -1.06, "C2": 0.76, "H3": 0.08, "O4": -1.08, "H5": 0.42, "Cl6": -0.42}, "work_function_eV": {"the_layer_alone": 4.61, "with_it": 4.58}, "wavenumbers_cm-1": "58 99 108 148 192 234 326 426 493 579 649 716 837 982 1121 1252 1795 2968", "to_the_nearest_spectators_Å": ["H3–Cl(l) 2.84", "O1–Cl(l) 3.03", "C2–Cl(l) 3.31"], "structure_Å": "O1 0.00 0.00 1.97; C2 1.01 0.88 1.86; H3 1.75 0.84 2.66; O4 0.57 2.23 1.63; H5 -0.17 3.38 2.37; Cl6 -0.92 4.51 2.54; Mo(s) 0.02 -0.33 -0.02; Mo(s) 2.67 -0.15 0.05; Mo(s) 1.77 2.30 -0.10; Mo(s) -0.93 2.28 -0.07; Mo(s) -1.70 4.84 -0.09; Cl(l) 4.47 0.70 1.87; Cl(l) -2.61 1.53 1.81; Cl(l) 2.49 -2.08 1.85"}}, "doubts": ["Some of these results are doubtful; see the notes after them."], "notes_on_the_results": {"doubts": ["In rev-vdW-DF2 1 of 6 starts of HCl* didn't stay as they were. The lowest of those became Cl* + H*, 0.03 eV above the given state, which may be short-lived.", "In rev-vdW-DF2 4 of 5 starts of HCl* on the clean face didn't stay as they were. The lowest of those became Cl* + H*, 2.54 eV below the given state, which may be short-lived."]}, "run_times": ["a search for a fragment's layers with the learned potential PET-MAD (80 atoms): 1,005 s on 16 vCPUs (AMD EPYC).", "anneals by molecular dynamics, and relaxations with a learned potential, and not DFT (70 atoms): 75 s on one shared H100.", "relaxations with a learned potential, and not DFT (70 atoms): 1 s on one shared H100.", "rev-vdW-DF2 relaxation of a slab in our DFT code, 4 runs (70 atoms): 36 to 58 s each on 16 vCPUs (AMD EPYC).", "rev-vdW-DF2 single point on a slab in our DFT code, with a search for lower electronic states, 4 runs (70 to 76 atoms): 19 to 1,422 s each on 16 vCPUs (AMD EPYC, Intel Xeon).", "a search for a fragment's poses with the learned potential PET-MAD (69 atoms): 295 s on 16 vCPUs (AMD EPYC).", "a search for a step's saddles with the learned potential PET-MAD, 2 runs (70 to 76 atoms): 1,002 to 1,900 s each on 16 vCPUs (AMD EPYC, Intel Xeon).", "a search for a fragment's poses among spectators with the learned potential PET-MAD (75 atoms): 285 s on 16 vCPUs (Intel Xeon).", "rev-vdW-DF2 search for a saddle and its ends in our DFT code, with the learned potential PET-MAD choosing the steps (76 atoms): 2,043 s on 16 vCPUs (Intel Xeon).", "r²SCAN+rVV10 single point on a slab in our DFT code, with a search for lower electronic states, 2 runs (70 to 76 atoms): 121 to 288 s each on 16 vCPUs (AMD EPYC, Intel Xeon).", "optB88-vdW single point on a slab in our DFT code, with a search for lower electronic states, 2 runs (70 to 76 atoms): 42 to 108 s each on 16 vCPUs (AMD EPYC, Intel Xeon).", "RPBE single point on a slab in our DFT code, with a search for lower electronic states, 2 runs (70 to 76 atoms): 31 to 48 s each on 16 vCPUs (AMD EPYC).", "rev-vdW-DF2 force constants of an adsorbate by finite differences in our DFT code (76 atoms): 1,159 s on 16 vCPUs (Intel Xeon)."]}